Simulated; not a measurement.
{"formula": "Ag9Ga2Sn", "space_group": "P4/mmm", "property": "relaxed structure and formation energy", "method": {"name": "r²SCAN", "program": "dft", "known_error": "On alloys and other crystals with few anions or none in our tests, it missed measured formation enthalpies by 0.05 eV per atom and volumes by 1.5% on average. Its competing phases and elements may have used any of our builds. Put on one zero, their energies agreed within 0.13 meV per atom in nine of ten, but about one magnetic run in fifty ended in another state."}, "notes": ["A learned potential took the relaxation's first steps, and DFT finished it. No distortion of lower symmetry was looked for, except any that an order of spins or orbitals brings, so the crystal may be unstable against one.", "The values with spin–orbit coupling rest on a further run, with no atom moved. All the others leave it out.", "The hull is built from a list of measured and predicted phases of these elements, in the same method. Most of those were relaxed by a learned potential and then loosely by DFT, which in a few left the potential's cell as it was.", "In our tests the cohesive energies of 22 transition metals missed by 0.4 eV per atom on average, and a compound carries its elements' errors in proportion.", "The states at the Fermi level are averaged over about 0.1 eV.", "A label such as Ag1 counts that element's sites, in the structure's order.", "The formation energy is relative to fcc Ag, α-Ga and grey Sn.", "Our list of phases has no other structure of this formula, so none was compared.", "r²SCAN puts grey tin, the reference for Sn, about 0.1 eV per atom too far below white tin, the metal (against the real difference in Mehl et al., arXiv:2010.07168). So a metal's formation energy can be about 0.1 eV too high for each Sn atom, as our fit to measured intermetallics also finds, with a wide scatter. That changes its energy above the hull only where elemental Sn is a competing phase."], "values": {"formation_energy_eV_per_atom": 0.034, "energy_above_hull_meV_per_atom": 45, "cohesive_energy_eV_per_atom": 2.86, "band_gap_eV": 0.0, "states_at_fermi_level_per_eV_per_atom": 0.31, "unenhanced_sommerfeld_coefficient_mJ_per_K2_per_mol_of_atoms": 0.73, "density_g_per_cm3": 9.67, "volume_Å3_per_atom": 17.58, "magnetic_order": "none", "formation_energy_with_spin_orbit_eV_per_atom": 0.034, "band_gap_with_spin_orbit_eV": 0.0, "states_at_fermi_level_with_spin_orbit_per_eV_per_atom": 0.31, "dimensions_of_bonding": 3, "is_polar": false, "nearest_neighbours_Å": {"Ag–Ga": 2.87, "Ag–Ag": 2.88, "Ag–Sn": 2.91}, "neighbours": {"Ag1": "4 Sn at 2.91 Å and 8 Ag at 3.01 Å [cuboctahedron]", "Ag2": "8 Ag (4 at 2.88 and 4 at 2.91 Å) and 4 Ga at 2.89 Å [cuboctahedron]", "Ag3": "8 Ag at 2.88 Å and 4 Ga at 2.91 Å [cuboctahedron]", "Ag4": "2 Ga at 2.87 Å, 8 Ag (2 at 2.88, 4 at 2.91 and 2 at 3.01 Å) and 2 Sn at 3.01 Å [cuboctahedron]", "Ga": "12 Ag (4 at 2.87, 4 at 2.89 and 4 at 2.91 Å) [cuboctahedron]", "Sn": "12 Ag (4 at 2.91 and 8 at 3.01 Å) [cuboctahedron]"}, "lowest_mixture_of_other_formulas": [{"formula": "Ag7Ga2", "space_group": "P-62m", "share_of_atoms": 0.75, "formation_energy_eV_per_atom": -0.014, "structure_is_by_analogy": true}, {"formula": "Ag", "share_of_atoms": 0.167}, {"formula": "Sn", "share_of_atoms": 0.083}], "energy_above_that_mixture_meV_per_atom": 45}, "structure": {"cell": {"a": 4.113, "c": 12.469}, "sites": [["Ag", "1a", 0, 0, 0], ["Ag", "2e", 0, 0.5, 0.5], ["Ag", "2g", 0, 0, 0.3383], ["Ag", "4i", 0, 0.5, 0.1764], ["Ga", "2h", 0.5, 0.5, 0.337], ["Sn", "1c", 0.5, 0.5, 0]], "relaxed_in": "r²SCAN", "before_relaxation": {"source": "a calculated one from the Alexandria database", "space_group": "P4/mmm", "cell": {"a": 4.303, "c": 11.796}, "sites": [["Ag", "1a", 0, 0, 0], ["Ag", "2e", 0, 0.5, 0.5], ["Ag", "2g", 0, 0, 0.3398], ["Ag", "4i", 0, 0.5, 0.1776], ["Ga", "2h", 0.5, 0.5, 0.3371], ["Sn", "1c", 0.5, 0.5, 0]]}}, "notes_on_the_results": {"notes": ["No lower state came from starting with parallel spins."]}, "run_times": {"relaxation_and_ground_state": ["The learned potential PET-MAD, first guess at the structure, which DFT may not use (12 atoms): 13 s on 4 vCPUs (AMD EPYC).", "r²SCAN single point, 5 runs (12 atoms): from 12 s (50 k-points, spin-polarised) to 30 s (384 k-points) on 4 vCPUs, summing to 95 s.", "r²SCAN relaxation, 2 runs (12 atoms): 15 s (243 k-points, 6 steps) and 26 s (384 k-points, 7 steps) on 16 vCPUs (Intel Xeon).", "r²SCAN single point with band energies (12 atoms, 196 k-points, bands at 123 k-points): 12 s on 16 vCPUs (AMD EPYC).", "r²SCAN single point with density of states (12 atoms, 147 k-points, 1,176-point k-mesh for the density of states): 12 s on 16 vCPUs (AMD EPYC).", "r²SCAN+SOC single point with density of states (12 atoms, 147 k-points, 1,176-point k-mesh for the density of states): 27 s on 16 vCPUs (AMD EPYC).", "Together these used 32 vCPU-minutes."]}}